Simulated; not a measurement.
{"formula": "Ca3IrCu", "space_group": "Pmmn", "property": "optical response and colour of a metal", "method": {"name": "r²SCAN", "program": "dft", "known_error": "In our tests on 21 metals, its reflectance near 633 nm missed the measured one by 4 percentage points in the median, but by 19 to 28 in copper, TiN and AuAl₂, and in an earlier test by 38 in VN."}, "notes": ["The spectrum is that of independent particles, without local fields or spin–orbit coupling. The free electrons' damping isn't calculated, but taken as 0.1 eV. The transitions between bands are smeared by 0.1 eV, and their lifetimes, which would smooth peaks and dips, are left out.", "A reflectance is a flat surface's at normal incidence, and the colour is that of its mirror reflection in daylight. They and ε are means over polarisations. The film is free-standing and has that mean ε, and the sunlight is AM1.5G. The sphere is far smaller than the wavelength, and a value for a range is a mean over photon energy. The dip is the lowest clear local minimum from 390 to 750 nm, and its place is only rough.", "r²SCAN puts the filled d bands of Cu too high, so any transitions from them begin too low, in a true metal by some tenths of an eV.", "The lowest plasmon is taken as the first energy at which ε₁ rises through zero with an ε₂ under 2, or under 5 if that zero is sharp. The strongest peak of energy loss can lie far higher. Over 8 eV ε₁ often grazes zero, so the plasmon can be many eV wide, and another zero could have counted. Its energy hasn't been tested against measurement."], "structure": {"origin_choice": 2, "cell": {"a": 4.318, "b": 8.95, "c": 6.464}, "sites": [["Ca", "2a", 0.25, 0.25, 0.2343], ["Ca", "4e", 0.25, 0.0533, 0.7112], ["Ir", "2b", 0.25, 0.75, 0.461], ["Cu", "2b", 0.25, 0.75, 0.0841]], "relaxed_in": "r²SCAN", "starting_structure": "a calculated one from the Alexandria database"}, "values": {"unscreened_plasma_energy_of_free_electrons_eV": 2.95, "least_unscreened_plasma_energy_over_polarisations_eV": 2.41, "polarisation_of_plasmon_and_onset": "along c", "lowest_plasmon_eV": 9.97, "interband_onset_eV": null, "reflectance_percent": {"450 nm": 43, "550 nm": 49, "633 nm": 49, "650 nm": 50}, "permittivity_at_633_nm": {"ε1": -1.1, "ε2": 12}, "dip_in_reflectance": {"wavelength_nm": 430, "reflectance_percent": 42}, "interband_ε2": {"0.5 eV": 52, "0.75 eV": 41, "1 eV": 29, "1.25 eV": 18, "1.5 eV": 14, "2 eV": 12, "3 eV": 10, "5 eV": 3.9}, "plasmonic_quality_−ε1/ε2_at_633_nm": 0.09, "colour_CIELAB": {"L*": 75, "a*": -2, "b*": 6, "C*": 6}, "sunlight_absorbed_by_an_opaque_piece_percent": 46, "daylight_through_a_10_nm_film_percent": 37, "width_of_hyperbolic_range_eV": 0.0, "absorption_of_a_small_sphere_in_water_um2_per_um3": {"400 to 700 nm": 23, "700 to 1350 nm": 7.4}, "mean_interband_ε2_from_800_to_2500_nm": 29}, "ground_state": {"method": "r²SCAN", "program": "dft", "energy_above_hull_meV_per_atom": 48, "magnetic_order": "none"}, "notes_on_the_results": {"notes": ["The free electrons' plasma energy is 2.95 eV (2.7 along a, 2.4 along b and 3.6 along c). The plasmon is given for light polarised along c, where the crystal conducts best. With the transitions between bands, the lowest plasmon lies at 9.97 eV, where that polarisation's ε₁ rises through zero and ε₂, with the free electrons' part, is 0.74.", "For light polarised along c, the ε₂ of the transitions between bands is already over 1 at 0.3 eV, the lowest energy that is looked at, so no onset is given. A clear window, in which it stays under 1 just above the plasmon, is looked for only where the plasmon lies under 5 eV.", "At 633 nm, by axis, ε is 2.7 + 12i along a, 0.92 + 13i along b and −6.9 + 12i along c. Depending on the polarisation, it reflects 42% along a, 46% along b and 60% along c, a contrast of 18 points.", "The absorption of a small sphere of it in water has no strong, clear peak between 0.5 and 5 eV, but rises to 117 μm² per μm³ by 5 eV. The sphere's plasmon needs ε₁ near −3.5 and a small ε₂.", "From 0.42 eV to 3.22 eV, ε₁ is negative for one polarisation and positive for another. But to count as hyperbolic it has to be larger in size than ε₂ in both, and no such range is 0.05 eV wide. Within that stretch it comes nearest at 0.65 eV, where ε is −0.49 + 33i along a, 15 + 29i along b and −42 + 81i along c."]}, "run_times": {"this_property": ["r²SCAN single point with independent-particle optics (10 atoms, 240 k-points, 120-point k-mesh for the optics, 178 bands, k·p interpolation between the k-points): 2.6 min on 4 vCPUs (AMD EPYC)."]}}